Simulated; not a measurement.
{"formula": "C18H18Cl2N2O2", "space_group": "P-1", "property": "band gap", "method": {"name": "HSE06, without phonons or spin–orbit coupling, but for the values that name the coupling", "program": "dft", "known_error": ""}, "notes": ["Coordinates of k are in the reciprocal axes of the conventional cell."], "caution": "The crystal's structure or ground state is in some doubt; see the notes after the results.", "values": {"band_gap_eV": 3.77, "gap_type": "indirect", "valence_top_at": "zone-boundary point k = (0.5, 0, 0)", "conduction_bottom_at": "zone-boundary point k = (0, 0.5, 0)", "least_direct_gap_eV": 3.87, "least_direct_gap_at": "zone-boundary point k = (0.5, 0, 0)", "band_gap_with_spin_orbit_eV": 3.77}, "structure": {"cell": {"a": 4.207, "b": 8.692, "c": 11.758, "alpha": 70.17, "beta": 88.07, "gamma": 83.08}, "sites": [["C", "2i", 0.0214, 0.0171, 0.2266], ["C", "2i", 0.0418, 0.2223, 0.031], ["C", "2i", 0.1454, 0.0666, 0.1107], ["C", "2i", 0.1817, 0.6717, 0.9343], ["C", "2i", 0.2044, 0.8781, 0.7368], ["C", "2i", 0.3047, 0.7214, 0.8181], ["C", "2i", 0.3422, 0.3906, 0.4633], ["C", "2i", 0.3931, 0.5449, 0.3817], ["C", "2i", 0.4512, 0.3471, 0.5821], ["H", "2i", 0.0358, 0.332, 0.358], ["H", "2i", 0.098, 0.8956, 0.2898], ["H", "2i", 0.1062, 0.1886, 0.4927], ["H", "2i", 0.2577, 0.5505, 0.9976], ["H", "2i", 0.3211, -0.0155, 0.0833], ["H", "2i", 0.3059, 0.582, 0.2893], ["H", "2i", 0.412, 0.2277, 0.6465], ["H", "2i", 0.4978, 0.854, 0.6109], ["H", "2i", 0.4816, 0.6389, 0.7912], ["O", "2i", 0.3157, 0.9331, 0.6226], ["N", "2i", 0.2014, 0.2772, 0.4246], ["Cl", "2i", 0.197, 0.2884, 0.8852]], "relaxed_in": "r²SCAN+rVV10", "starting_structure": "a measured one from the Crystallography Open Database"}, "ground_state": {"method": "r²SCAN+rVV10", "program": "dft", "energy_above_hull_meV_per_atom": 232, "band_gap_eV": 2.99, "magnetic_order": "none"}, "notes_on_the_results": {"notes": ["Spin–orbit coupling doesn't change the gap in r²SCAN on this structure, and so is taken not to change HSE06's.", "The remaining notes are on the crystal's structure and ground state.", "Its volume ends 9% smaller and its cell's a ends 6% shorter than in the measured structure from which it began. The calculation leaves out thermal and zero-point expansion."]}, "run_times": {"this_property": ["HSE06 single point with band energies (42 atoms, 30 k-points, bands at 6 k-points): 42 s on 32 vCPUs (Intel Xeon).", "r²SCAN single point, 2 runs (42 atoms): 6 s (30 k-points) and 15 s (108 k-points) on 16 vCPUs (AMD EPYC).", "r²SCAN single point with band energies, 2 runs (42 atoms, 30 k-points): 6 s (bands at 14 k-points) and 12 s (bands at 106 k-points) on 16 vCPUs.", "r²SCAN+SOC single point with band energies (42 atoms, 30 k-points, with a search for the band edges over many further k-points): 27 s on 16 vCPUs (AMD EPYC).", "Together these used 40 vCPU-minutes.", "Of these, the runs added for a study of the band edges with spin–orbit coupling (methods run: r²SCAN, r²SCAN+SOC) used 18 vCPU-minutes.", "A calculation may also rest on runs that weren't added for it."]}}